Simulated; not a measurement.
{"material": "amorphous Ga₂₉As₂₁Ge₁₁Se₃₉", "family": "infrared chalcogenide glasses", "design": {"base": "Se", "second": "As", "second_percent": 21, "third": "Ge", "third_percent": 11, "fourth": "Ga", "fourth_percent": 29}, "nominal_atomic_percent": {"As": 21.0, "Ga": 29.0, "Ge": 11.0, "Se": 39.0}, "method": "One cell of this glass, which learned potentials quenched from the melt and DFT then relaxed. One cell's values scatter about the glass's. The melts were cooled under a load, which was chosen to bring six trial glasses near their measured densities. So fast a quench leaves more disorder than a real glass has, and the composition may really crystallise or unmix. VASP then calculated the cells in r²SCAN+rVV10 at one k-point, without spin. A cell counts as relaxed if no force is over 0.15 eV/Å. A learned potential proposes how the ions follow a strain or a field, and directions in which it slides are pinned. That can leave one cell's modulus a fifth too high. The moduli are Voigt's averages, an upper bound. Neighbours are counted within 0.4 Å of the sum of their covalent radii but not across four-membered rings, and their means are over the atoms. The mean bond length averages each kind of bond's median. The formation energy is from the elements' crystals and molecules, whose runs had their own cutoff and k-meshes, with no correction. The electrons' responses are plain r²SCAN's. The spectrum is of independent electrons on a finer mesh, with the empty bands raised by HSE06's shift. Tauc's line is fitted where α is 100,000 to 400,000 per cm. The index is at 1550 nm, from that spectrum alone. The index leaves out the defects' absorption, below the Tauc gap or under 0.25 eV in r²SCAN. A nearly gapless cell's index can be a fifth from the others'.", "check_against_measurements": {"summary": "Against measurements on chalcogenide films and glasses, this method's mean error, and its root-mean-square error in a change, were: density 3% low and 4% (32 cases, and 1 with no value); Young's modulus 14% low and 20% (32 cases); index 7% high and 11% (18 cases); dielectric constant κ 4% high and 24% (8 cases, and 2 with no value); Tauc gap 22% low and 29% (27 cases). Over amorphous materials of all sorts, they were 1% high and 2% for 50 bond lengths, and 1% high and 13% for 53 coordination numbers. Between like materials the Tauc gap did no better than predicting no change. There were too few cases to judge dielectric constant κ. No formation energy or thermal conductivity was compared.", "properties": {"density": {"bar": "met", "least_change_taken_as_resolved": "10%"}, "Young's modulus": {"bar": "missed, with an error in a change of 20%, against a bar of 13% and 44% for predicting no change", "least_change_taken_as_resolved": "22%"}, "refractive index": {"bar": "missed, with an error in a change of 11%, against a bar of 3.5% and 22% for predicting no change", "least_change_taken_as_resolved": "13%"}, "mean bond length": {"bar": "missed, with an error in a change of 2.7% among films, against a bar of 2% and 22% for predicting no change", "least_change_taken_as_resolved": "4%"}, "mean coordination number": {"bar": "missed, with an error in a change of 13% (15% among films), against a bar of 10% and 69% for predicting no change", "least_change_taken_as_resolved": "17%"}}, "failed": {"Tauc gap, between like materials": "an error in a change of 29%, against a bar of 9% and 24% for predicting no change"}}, "atoms_in_the_cell": {"As": 21, "Ga": 29, "Ge": 11, "Se": 39}, "density_g_per_cm3": 4.863, "youngs_modulus_gpa": 45.1, "mean_coordination": 3.3, "mean_bond_length_angstrom": 2.466, "formation_energy_ev_per_atom": -0.345, "bulk_modulus_gpa": 30.794, "shear_modulus_gpa": 17.955, "failures": [], "structure_from_the_learned_potential": {"cubic_cell_side_angstrom": 13.716, "positions_angstrom": {"As": [[5.842, 1.12, 4.174], [10.879, 4.704, 5.816], [6.601, 7.984, 0.038], [7.902, 11.611, 4.126], [12.289, 5.648, 4.044], [4.973, 13.159, 1.217], [8.081, 9.457, 1.303], [11.399, 7.886, 4.345], [7.686, 6.274, 3.78], [6.74, 12.324, 11.808], [11.753, 11.664, 3.652], [4.645, 11.452, 2.987], [6.584, 10.555, 8.351], [7.929, 10.648, 10.424], [6.533, 9.809, 3.165], [5.774, 12.509, 4.949], [12.892, 13.145, 6.85], [9.922, 7.947, 10.886], [10.919, 13.431, 2.173], [6.821, 0.905, 1.954], [3.027, 3.178, 1.77]], "Ga": [[8.954, 7.903, 5.053], [7.975, 6.338, 1.261], [1.523, 0.044, 6.319], [10.182, 0.049, 11.168], [5.3, 6.211, 4.594], [11.721, 2.605, 12.535], [4.643, 4.831, 0.933], [12.108, 9.487, 2.56], [3.479, 4.025, 7.392], [7.854, 11.57, 0.155], [12.64, 8.525, 6.401], [3.881, 0.077, 8.597], [4.026, 3.774, 11.354], [12.768, 12.526, 12.713], [3.745, 0.987, 2.745], [10.651, 1.339, 3.944], [12.265, 4.897, 1.624], [0.324, 11.994, 2.848], [6.648, 8.13, 7.947], [7.563, 3.285, 12.727], [1.352, 10.59, 0.107], [10.379, 8.039, 8.444], [6.624, 2.281, 9.421], [11.261, 9.544, 12.193], [1.354, 3.53, 0.01], [1.861, 11.342, 8.956], [2.512, 7.799, 7.284], [4.768, 9.578, 9.807], [9.84, 1.225, 7.884]], "Ge": [[4.563, 11.177, 11.618], [10.38, 6.162, 0.681], [0.869, 5.566, 5.142], [8.77, 4.109, 4.517], [8.562, 10.122, 6.089], [8.534, 12.913, 2.105], [2.092, 5.226, 2.888], [7.19, 2.534, 5.942], [7.525, 8.453, 11.507], [12.116, 2.613, 5.445], [10.262, 5.738, 11.979]], "Se": [[3.124, 12.034, 7.022], [6.182, 0.229, 8.364], [8.987, 0.661, 5.665], [5.769, 2.003, 11.825], [1.837, 2.825, 11.519], [4.147, 5.799, 12.58], [0.639, 3.114, 4.873], [12.911, 2.612, 0.923], [4.417, 4.068, 5.204], [0.926, 9.632, 2.312], [0.802, 12.974, 0.574], [9.609, 12.93, 9.099], [2.432, 9.03, 9.444], [8.054, 5.139, 11.37], [8.587, 6.784, 7.349], [6.932, 4.098, 1.233], [12.497, 7.05, 8.251], [13.265, 11.869, 8.828], [9.459, 1.646, 12.924], [4.826, 8.016, 6.224], [5.811, 7.355, 10.132], [3.613, 10.034, 13.502], [8.828, 3.092, 8.891], [1.685, 0.063, 3.873], [0.783, 5.83, 0.819], [5.121, 4.183, 9.144], [10.783, 10.161, 7.24], [2.343, 1.813, 7.871], [11.681, 8.245, 0.48], [10.376, 11.767, 12.813], [1.904, 5.646, 8.142], [12.574, 0.705, 11.217], [12.027, 4.456, 11.082], [9.762, 3.122, 2.568], [2.921, 12.802, 10.729], [1.151, 9.08, 5.774], [13.578, 10.383, 11.797], [12.297, 1.685, 7.713], [4.072, 6.728, 2.506]]}}, "structure_relaxed_by_dft": {"cubic_cell_side_angstrom": 13.665, "positions_angstrom": {"As": [[5.833, 1.124, 4.166], [10.822, 4.676, 5.826], [6.545, 7.922, 0.022], [7.917, 11.516, 3.987], [12.234, 5.637, 4.058], [4.827, 13.12, 1.236], [7.988, 9.484, 1.201], [11.312, 7.863, 4.315], [7.682, 6.323, 3.805], [6.69, 12.341, 11.697], [11.663, 11.623, 3.634], [4.534, 11.441, 3.02], [6.436, 10.496, 8.336], [7.865, 10.63, 10.343], [6.447, 9.791, 3.044], [5.812, 12.453, 4.915], [12.872, 13.062, 6.81], [9.876, 7.934, 10.805], [10.892, 13.404, 2.106], [6.718, 0.91, 1.908], [2.977, 3.233, 1.845]], "Ga": [[8.855, 8.072, 5.081], [7.921, 6.312, 1.295], [1.561, 0.002, 6.307], [10.151, 0.04, 11.101], [5.297, 6.261, 4.544], [11.688, 2.593, 12.506], [4.617, 4.834, 0.938], [12.046, 9.434, 2.554], [3.522, 4.014, 7.323], [7.748, 11.61, 0.104], [12.618, 8.433, 6.349], [3.915, 0.058, 8.569], [4.013, 3.721, 11.318], [12.714, 12.482, 12.689], [3.69, 1.045, 2.802], [10.615, 1.327, 3.91], [12.165, 4.835, 1.661], [0.309, 11.925, 2.874], [6.626, 8.092, 7.928], [7.55, 3.244, 12.703], [1.349, 10.5, 0.131], [10.399, 7.913, 8.377], [6.656, 2.241, 9.426], [11.224, 9.482, 12.144], [1.343, 3.5, 0.025], [1.888, 11.29, 8.933], [2.543, 7.791, 7.233], [4.724, 9.503, 9.829], [9.829, 1.165, 7.834]], "Ge": [[4.554, 11.103, 11.629], [10.315, 6.12, 0.656], [0.879, 5.599, 5.18], [8.698, 4.115, 4.53], [8.576, 10.328, 6.172], [8.476, 12.91, 2.031], [2.022, 5.343, 2.856], [7.134, 2.543, 5.954], [7.463, 8.43, 11.461], [12.086, 2.596, 5.39], [10.202, 5.732, 11.899]], "Se": [[3.173, 11.955, 6.995], [6.209, 0.235, 8.286], [8.953, 0.637, 5.619], [5.761, 1.946, 11.805], [1.828, 2.76, 11.494], [4.064, 5.756, 12.528], [0.656, 3.144, 4.819], [12.868, 2.564, 0.948], [4.519, 4.074, 5.158], [0.911, 9.542, 2.329], [0.81, 12.886, 0.604], [9.612, 12.795, 9.048], [2.384, 8.967, 9.425], [7.992, 5.094, 11.324], [8.544, 6.735, 7.29], [6.897, 4.072, 1.242], [12.503, 6.879, 8.158], [13.261, 11.864, 8.823], [9.442, 1.611, 12.914], [4.825, 8.071, 6.165], [5.779, 7.274, 10.102], [3.624, 9.982, 13.545], [8.883, 3.019, 8.944], [1.604, 0.137, 3.87], [0.719, 5.814, 0.77], [5.132, 4.118, 9.114], [10.855, 10.051, 7.26], [2.363, 1.796, 7.824], [11.665, 8.176, 0.466], [10.344, 11.691, 12.761], [2.005, 5.639, 8.149], [12.535, 0.693, 11.175], [12.0, 4.454, 11.052], [9.707, 3.139, 2.575], [2.932, 12.754, 10.709], [1.163, 9.069, 5.721], [13.536, 10.347, 11.764], [12.282, 1.667, 7.659], [4.068, 6.778, 2.451]]}}, "run_times": ["melt and quench on a learned NEP in LAMMPS, and an anneal on PET-MAD-S 1.6, 6 runs (100 atoms): 1,406 to 1,569 s each on 4 vCPUs (AMD EPYC).", "r²SCAN+rVV10 relaxation in VASP, 6 runs (100 atoms): 312 to 885 s each on 16 vCPUs (AMD EPYC, Intel Xeon).", "r²SCAN response to a field in VASP, 4 runs (100 atoms): 1,183 to 2,768 s each on 16 vCPUs (AMD EPYC).", "r²SCAN+rVV10 force constants in VASP, 4 runs (100 atoms): 508 to 693 s each on 16 vCPUs (AMD EPYC).", "r²SCAN+rVV10 elastic constants in VASP, 6 runs (100 atoms): 661 to 2,045 s each on 16 vCPUs (AMD EPYC, Intel Xeon).", "HSE06 levels in VASP, 4 runs (100 atoms): 117 to 323 s each on 16 vCPUs (AMD EPYC, Intel Xeon).", "r²SCAN optical spectrum in VASP, 4 runs (100 atoms): 354 to 814 s each on 16 vCPUs (AMD EPYC, Intel Xeon)."]}